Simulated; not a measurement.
{"material": "amorphous SiO₂/largely crystalline HfO₂ with an oxide layer of U, at 10.9×10¹⁴ cations/cm²", "family": "thinner and thicker dipole layers between amorphous silica and largely crystalline hafnia", "design": {"dopant": "U", "codopant": null, "share": 50, "cations": 12}, "added_cations_1e14_per_cm2": {"U": 10.88}, "method": "Learned potentials made this structure. NEP89 quenched the two films, and PET-MAD relaxed them, and then, with every mass set to 25 u, melted the middle of the stack at 5000 K, held it at 3200 K for 4.5 ps, cooled it to 1400 K in 9 ps and then to 100 K, and relaxed it. r²SCAN at 500 eV (PAW, Γ point, dipole correction) then relaxed it for up to 12 steps, towards 0.12 eV/Å. Atoms tagged 0 stayed where the potentials put them, and those tagged 2 moved as one body. The undoped stacks' and crystalline oxides' values were calculated beforehand in the DFT code, with the same PAW files. A threshold shift is the vacuum step of a blank, which is the same stack with a layer of HfO₂, less this stack's. The blank's layer has as many cations as this one. What HSE06 adds to the blank is taken from a blank with eight. No cell was tested for whether bonds still join the silica to the hafnia.", "check_against_measurements": "At this dose the method failed its check. With La, Al and Y, mean shifts from the blank were 0.37 V off, where predicting no shift gives 0.29, though the three came out in the measured order. From the stack with no layer, which wasn't the check's zero, they were 0.20 V off. The measured values were interpolated or scaled from other doses, and the other elements and quantities are unchecked at this one. No measured shift was compared for U.", "limits": "There is no silicon channel, gate metal or fixed charge, and the layer was put at the interface by hand. The potentials have no explicit long-range electrostatics. PET-MAD's energies favour large dipoles more than r²SCAN's do, so it probably exaggerates differences between layers. The slab's free faces can set its gap. The melt's height is fixed by an assumed volume for each oxide, which the added thickness mostly repeats.", "note": "This is one small glass. Its step scatters from glass to glass by 0.6 to 1.2 V, depending on the layer, so only the mean of many is a prediction. A state's shares are as the DFT code divides it among the atoms, and another division would give other shares.", "zero_of_the_shifts": "The blank only adds HfO₂ to HfO₂, which should shift nothing, yet its vacuum step lies 0.41 ± 0.05 V from that of the stack with no layer, for an unknown cause. So the zero of these shifts is unsure by about that much, and those from the blank were mostly more negative than the measured ones. This layer's mean shift is negative from the blank and positive from the stack with no layer, so the calculation doesn't show which way it moves a threshold.", "threshold_shift_of_all_cells_V": {"mean": -0.301, "standard_error": 0.068, "cells": 117, "mean_from_the_stack_with_no_layer": 0.096}, "r2SCAN": {"vacuum_step_hafnia_less_silica_eV": -2.521, "slab_gap_eV": 0.462, "highest_filled_state_shares": {"O": 0.95, "Si": 0.05, "Hf": 0.0, "U": 0.0}, "lowest_empty_state_shares": {"O": 0.09, "Si": 0.0, "Hf": 0.0, "U": 0.91}, "threshold_shift_V": 1.113, "largest_force_left_eV_per_angstrom": 0.119, "dopants": {"U": {"effective_coordination_number": 4.52, "oxygen_bond_angstrom": 2.015, "share_of_its_oxygens_on_Si": 0.2, "share_of_its_oxygens_on_Hf": 0.43}}, "Si_O_Si_bridges": 42, "oxygens_on_one_Si": 13, "O_O_bonds": 0}, "structure_from_the_learned_potentials": {"cell_angstrom": [10.5, 10.5, 33.0], "elements": "O O Si O O O O O O O Si O O O Si Si O O Si Si O O Si Si O O Si O Si Si O Si Si Si Si Si O Si Si O Si O Si O O O O O Si O O O O O O Si O O O O O O O Si O O Si O O O O O Hf O O Hf O O O O O Hf Hf Hf O Hf O O O O Hf O O O Hf O O Hf Hf O O O O O O O Hf O O O Hf Hf Hf O O O O O O O O Hf O O O Hf Hf Hf O Hf O Hf O O Hf O O O O Hf Hf Hf O O U O O O O O O O O O U O O O U O U O O U O O O O O O U O U O O U O O U O O O U O O O O U O O U O", "tags": "010111010010110100001001011111000111000000000101000011110111110111111000211212212211112222212211112211211212211121122121221121121222211211221221111111111111111111111111111111111111111111111111", "positions_angstrom": [[8.918, 8.432, 8.614], [10.249, 7.265, 13.423], [9.775, 1.052, 7.38], [8.288, 0.697, 10.82], [7.304, 7.972, 10.74], [5.784, 2.176, 17.058], [4.837, 8.443, 8.212], [9.526, 4.339, 17.41], [6.283, 1.078, 8.827], [0.777, 1.049, 6.792], [6.274, 8.784, 11.706], [5.702, 6.305, 5.783], [9.88, 8.53, 11.131], [4.654, 6.426, 10.107], [7.134, 6.383, 6.655], [9.394, 5.903, 13.485], [3.78, 4.45, 5.528], [2.109, 9.531, 5.668], [1.842, 8.138, 6.509], [5.511, 2.351, 8.182], [9.004, 7.686, 19.369], [2.535, 3.349, 7.482], [4.111, 5.93, 6.179], [8.943, 4.556, 10.747], [6.579, 3.515, 7.959], [4.208, 3.3, 15.195], [9.757, 1.397, 10.541], [4.709, 4.312, 11.605], [8.675, 5.044, 16.235], [8.836, 7.73, 10.127], [4.159, 5.885, 7.803], [8.142, 3.76, 7.681], [2.794, 3.078, 9.051], [0.465, 3.573, 17.261], [3.697, 5.298, 10.832], [0.056, 8.639, 12.599], [8.94, 2.442, 7.08], [2.239, 0.499, 6.366], [9.228, 8.556, 7.023], [8.087, 7.658, 6.254], [5.133, 6.892, 8.646], [8.111, 5.044, 6.656], [3.501, 2.99, 6.217], [4.367, 2.756, 9.25], [4.866, 2.257, 6.707], [1.7, 8.76, 12.68], [2.849, 6.98, 5.86], [7.337, 4.625, 11.194], [3.508, 9.333, 8.541], [3.264, 0.193, 7.647], [6.653, 6.576, 8.198], [2.259, 8.384, 8.078], [5.911, 10.161, 10.96], [9.925, 9.887, 13.467], [2.39, 6.855, 14.967], [2.141, 0.595, 10.752], [0.204, 7.961, 6.566], [2.645, 4.475, 9.898], [9.696, 2.94, 10.982], [6.448, 3.611, 13.397], [1.504, 1.836, 14.108], [8.784, 1.795, 14.181], [8.663, 4.085, 9.192], [6.735, 0.93, 10.422], [3.001, 9.88, 10.013], [9.609, 4.926, 12.28], [6.19, 3.717, 11.788], [2.025, 1.864, 9.73], [9.615, 5.175, 14.925], [9.102, 10.183, 6.771], [2.8, 1.732, 5.435], [9.939, 0.973, 9.0], [10.319, 7.938, 27.138], [7.475, 3.956, 15.865], [5.199, 3.044, 22.77], [6.818, 2.69, 27.141], [1.525, 4.785, 23.892], [1.571, 3.983, 27.513], [3.318, 1.214, 25.751], [5.082, 8.171, 23.24], [10.317, 9.189, 25.555], [3.318, 2.688, 27.139], [5.355, 6.453, 21.758], [8.666, 6.37, 22.237], [2.53, 8.425, 17.196], [6.684, 1.996, 23.712], [8.569, 1.544, 27.565], [3.318, 6.465, 25.753], [6.82, 6.464, 25.753], [8.567, 9.233, 27.513], [8.569, 5.352, 26.04], [7.079, 9.995, 18.538], [10.319, 6.467, 25.749], [1.567, 1.542, 27.563], [2.771, 4.512, 19.693], [9.22, 6.182, 10.196], [8.054, 1.148, 16.443], [0.165, 8.657, 23.512], [3.319, 7.939, 27.14], [5.068, 1.542, 27.564], [3.151, 6.544, 21.894], [1.446, 7.461, 24.394], [10.318, 1.216, 25.752], [0.037, 1.898, 22.1], [2.332, 3.849, 21.47], [5.069, 6.792, 27.565], [8.91, 0.72, 21.661], [6.818, 9.188, 25.556], [10.318, 3.94, 25.558], [0.136, 7.024, 17.108], [1.688, 7.533, 20.84], [6.91, 9.084, 23.349], [6.82, 7.937, 27.14], [1.227, 10.462, 23.957], [8.72, 8.031, 23.613], [5.064, 3.983, 27.513], [8.565, 3.984, 27.515], [0.16, 2.112, 16.594], [6.819, 1.215, 25.753], [7.063, 7.531, 21.9], [8.571, 6.792, 27.565], [5.068, 0.102, 26.04], [8.676, 2.709, 24.042], [5.024, 6.777, 14.284], [3.318, 3.939, 25.555], [6.196, 3.455, 20.837], [3.295, 3.91, 23.188], [1.567, 0.103, 26.038], [4.588, 5.602, 23.718], [5.068, 5.353, 26.04], [5.068, 9.233, 27.513], [8.567, 0.104, 26.04], [6.818, 3.938, 25.557], [7.008, 10.052, 21.483], [3.278, 7.472, 23.736], [1.566, 9.233, 27.511], [1.253, 3.612, 18.669], [1.744, 9.168, 19.809], [3.319, 9.187, 25.556], [10.319, 2.688, 27.141], [1.969, 6.352, 16.918], [1.568, 5.353, 26.04], [1.567, 6.792, 27.565], [3.613, 0.438, 21.278], [10.037, 0.696, 15.085], [1.509, 4.405, 16.314], [3.151, 1.103, 16.351], [7.505, 2.239, 21.888], [4.758, 8.167, 12.016], [3.782, 2.832, 18.852], [3.617, 5.118, 17.626], [4.212, 10.119, 18.619], [2.272, 8.83, 22.418], [7.007, 5.102, 21.656], [5.426, 9.902, 20.07], [5.555, 1.063, 14.288], [7.906, 6.424, 16.622], [10.4, 9.883, 21.811], [1.895, 0.566, 22.092], [6.044, 8.613, 16.182], [3.358, 7.529, 13.373], [8.826, 5.343, 23.926], [0.553, 0.556, 11.211], [7.44, 1.561, 18.353], [5.893, 1.427, 19.911], [3.847, 9.525, 14.38], [9.807, 4.633, 21.688], [8.246, 0.219, 23.729], [7.804, 6.454, 13.67], [7.277, 3.423, 19.116], [3.712, 3.118, 16.98], [3.004, 0.821, 12.125], [2.023, 10.089, 17.93], [2.51, 2.05, 23.328], [6.881, 8.972, 13.198], [6.861, 7.688, 14.878], [2.849, 6.061, 11.982], [0.026, 7.201, 21.889], [9.007, 8.288, 17.642], [10.277, 9.862, 17.714], [5.557, 0.319, 23.894], [4.977, 7.976, 20.338], [10.193, 3.705, 23.332], [1.958, 6.314, 19.244], [8.744, 8.866, 15.802], [4.722, 4.861, 20.508], [1.135, 10.188, 15.477], [2.933, 0.665, 14.208], [8.875, 1.118, 19.705], [6.216, 2.222, 11.21], [6.632, 2.38, 14.992], [1.704, 1.087, 18.851]]}, "structure_after_r2SCAN": {"cell_angstrom": [10.5, 10.5, 33.0], "elements": "O O Si O O O O O O O Si O O O Si Si O O Si Si O O Si Si O O Si O Si Si O Si Si Si Si Si O Si Si O Si O Si O O O O O Si O O O O O O Si O O O O O O O Si O O Si O O O O O Hf O O Hf O O O O O Hf Hf Hf O Hf O O O O Hf O O O Hf O O Hf Hf O O O O O O O Hf O O O Hf Hf Hf O O O O O O O O Hf O O O Hf Hf Hf O Hf O Hf O O Hf O O O O Hf Hf Hf O O U O O O O O O O O O U O O O U O U O O U O O O O O O U O U O O U O O U O O O U O O O O U O O U O", "tags": "010111010010110100001001011111000111000000000101000011110111110111111000211212212211112222212211112211211212211121122121221121121222211211221221111111111111111111111111111111111111111111111111", "positions_angstrom": [[8.918, 8.432, 8.614], [10.196, 7.284, 13.448], [9.775, 1.052, 7.38], [8.283, 0.703, 10.824], [7.325, 7.964, 10.752], [5.788, 2.13, 17.027], [4.837, 8.443, 8.212], [9.529, 4.304, 17.388], [6.283, 1.078, 8.827], [0.777, 1.049, 6.792], [6.302, 8.779, 11.706], [5.702, 6.305, 5.783], [9.896, 8.519, 11.121], [4.657, 6.434, 10.112], [7.134, 6.383, 6.655], [9.388, 5.892, 13.469], [3.78, 4.45, 5.528], [2.109, 9.531, 5.668], [1.842, 8.138, 6.509], [5.511, 2.351, 8.182], [9.018, 7.621, 19.354], [2.535, 3.349, 7.482], [4.111, 5.93, 6.179], [8.965, 4.544, 10.739], [6.579, 3.515, 7.959], [4.217, 3.248, 15.121], [9.756, 1.394, 10.536], [4.717, 4.324, 11.613], [8.679, 4.984, 16.199], [8.849, 7.719, 10.111], [4.159, 5.885, 7.803], [8.142, 3.76, 7.681], [2.794, 3.078, 9.051], [0.458, 3.522, 17.249], [3.707, 5.302, 10.823], [0.042, 8.627, 12.59], [8.94, 2.442, 7.08], [2.239, 0.499, 6.366], [9.228, 8.556, 7.023], [8.087, 7.658, 6.254], [5.133, 6.892, 8.646], [8.111, 5.044, 6.656], [3.501, 2.99, 6.217], [4.367, 2.756, 9.25], [4.866, 2.257, 6.707], [1.69, 8.753, 12.709], [2.849, 6.98, 5.86], [7.367, 4.607, 11.231], [3.508, 9.333, 8.541], [3.264, 0.193, 7.647], [6.653, 6.576, 8.198], [2.259, 8.384, 8.078], [5.92, 10.155, 10.979], [9.93, 9.899, 13.447], [2.366, 6.82, 14.968], [2.124, 0.589, 10.734], [0.204, 7.961, 6.566], [2.648, 4.477, 9.909], [9.71, 2.933, 10.985], [6.43, 3.546, 13.39], [1.382, 1.772, 14.107], [8.781, 1.74, 14.169], [8.663, 4.085, 9.192], [6.734, 0.924, 10.411], [2.999, 9.878, 10.023], [9.651, 4.932, 12.268], [6.19, 3.708, 11.766], [2.023, 1.874, 9.746], [9.623, 5.156, 14.904], [9.102, 10.183, 6.771], [2.8, 1.732, 5.435], [9.939, 0.973, 9.0], [10.264, 7.747, 27.111], [7.491, 3.888, 15.859], [5.176, 2.882, 22.765], [6.764, 2.499, 27.113], [1.476, 4.564, 23.854], [1.517, 3.792, 27.485], [3.264, 1.024, 25.724], [5.034, 8.012, 23.192], [10.263, 8.998, 25.527], [3.264, 2.498, 27.111], [5.308, 6.353, 21.7], [8.625, 6.249, 22.195], [2.525, 8.372, 17.245], [6.647, 1.81, 23.71], [8.514, 1.353, 27.538], [3.264, 6.275, 25.726], [6.765, 6.274, 25.725], [8.513, 9.042, 27.485], [8.515, 5.162, 26.013], [6.986, 9.948, 18.552], [10.265, 6.276, 25.722], [1.513, 1.351, 27.536], [2.753, 4.42, 19.684], [9.234, 6.177, 10.197], [8.009, 1.026, 16.394], [0.123, 8.493, 23.501], [3.264, 7.748, 27.113], [5.014, 1.352, 27.537], [3.112, 6.436, 21.828], [1.387, 7.256, 24.333], [10.264, 1.025, 25.725], [-0.032, 1.756, 22.072], [2.332, 3.69, 21.436], [5.015, 6.602, 27.537], [8.844, 0.576, 21.613], [6.763, 8.997, 25.529], [10.263, 3.749, 25.531], [0.102, 6.965, 17.134], [1.644, 7.43, 20.806], [6.855, 8.918, 23.328], [6.766, 7.747, 27.112], [1.189, 10.292, 23.93], [8.671, 7.866, 23.589], [5.01, 3.792, 27.486], [8.511, 3.794, 27.487], [0.136, 2.056, 16.597], [6.764, 1.025, 25.726], [7.029, 7.419, 21.842], [8.517, 6.601, 27.538], [5.014, -0.089, 26.012], [8.651, 2.541, 24.069], [4.992, 6.789, 14.333], [3.264, 3.748, 25.528], [6.17, 3.344, 20.866], [3.266, 3.712, 23.159], [1.513, -0.088, 26.01], [4.505, 5.438, 23.664], [5.014, 5.162, 26.013], [5.014, 9.042, 27.486], [8.513, -0.087, 26.012], [6.764, 3.747, 25.53], [6.952, 9.923, 21.464], [3.235, 7.293, 23.723], [1.512, 9.042, 27.484], [1.236, 3.544, 18.657], [1.752, 9.11, 19.838], [3.264, 8.996, 25.528], [10.264, 2.498, 27.113], [1.958, 6.34, 16.909], [1.513, 5.162, 26.013], [1.513, 6.602, 27.538], [3.608, 0.27, 21.319], [9.979, 0.6, 15.131], [1.505, 4.362, 16.305], [3.071, 1.13, 16.36], [7.497, 2.121, 21.9], [4.796, 8.146, 12.043], [3.776, 2.798, 18.787], [3.619, 5.088, 17.574], [4.18, 10.055, 18.624], [2.219, 8.698, 22.409], [6.966, 4.991, 21.652], [5.363, 9.814, 20.085], [5.538, 1.019, 14.26], [7.899, 6.367, 16.586], [10.358, 9.746, 21.778], [1.82, 0.378, 22.022], [6.081, 8.562, 16.178], [3.36, 7.527, 13.379], [8.785, 5.165, 23.873], [0.546, 0.534, 11.2], [7.384, 1.485, 18.323], [5.832, 1.349, 19.905], [3.791, 9.506, 14.394], [9.768, 4.495, 21.66], [8.192, 0.062, 23.689], [7.775, 6.379, 13.654], [7.268, 3.308, 19.146], [3.716, 3.111, 16.914], [2.964, 0.819, 12.143], [1.986, 10.052, 17.951], [2.507, 1.825, 23.23], [6.926, 8.961, 13.209], [6.883, 7.658, 14.855], [2.868, 6.089, 11.99], [-0.019, 7.076, 21.845], [8.984, 8.215, 17.63], [10.272, 9.806, 17.682], [5.515, 0.146, 23.865], [4.918, 7.882, 20.287], [10.124, 3.543, 23.3], [1.934, 6.221, 19.223], [8.745, 8.813, 15.777], [4.707, 4.737, 20.488], [1.152, 10.132, 15.446], [2.861, 0.653, 14.2], [8.826, 1.003, 19.671], [6.203, 2.216, 11.198], [6.663, 2.305, 14.938], [1.658, 0.996, 18.97]]}, "run_times": ["melt and quench of 2 cells with the learned potential PET-MAD, 64 runs (192 atoms): 3,184 to 7,906 s each on 4 vCPUs (AMD EPYC, Intel Xeon).", "r²SCAN relaxation, 128 runs (192 atoms): 1,016 to 10,690 s each on 16 vCPUs (AMD EPYC, Intel Xeon).", "HSE06 single point, 4 runs (192 atoms): 844 to 1,442 s each on 16 vCPUs (AMD EPYC)."]}